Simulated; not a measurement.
{"formula": "Ca3PaNp2N6", "space_group": "C2/m", "property": "magnetic ground state among collinear orders", "method": {"name": "r²SCAN", "program": "dft", "known_error": "On compounds of Ce, Yb and the actinides in our tests, it told rightly whether a magnet has a net moment or is an antiferromagnet in 29 of 41, and gave moments to 30 of 43 that have no magnetic order."}, "notes": ["The moments are spins alone, and a site's is that within a sphere whose radius is about 0.4 of its atom's shortest bond.", "A label such as N1 counts that element's sites, in the structure's order.", "The values with spin–orbit coupling rest on a further run, with no atom moved and the spins started along c. All the others leave it out. A small change in an actinide's spin doesn't show that the coupling matters little.", "The polarisation is averaged over about 0.1 eV.", "Few compounds of Pa have been made, so a missing competing phase is likelier than usual.", "A partly filled 5f shell has several states in r²SCAN, and a calculation can end in one that is up to 0.1 eV per atom above the lowest, with another gap and another ranking of the magnetic orders. In our tests, r²SCAN's volumes for metals with moments on uranium, plutonium or americium ran from 6% too small to 15% too large.", "The moments on neptunium are the spins alone, without the orbital moment, which opposes the spin and is usually as large or larger. The real moments on neptunium, and their order, may be quite different, and in many such metals they vanish.", "r²SCAN can give a metal moments that are too large, or that the real one lacks, and can choose the wrong order."], "caution": "Some of these results are doubtful; see the notes after them.", "values": {"magnetic_order": "ferromagnetic", "kind_of_order_is_decided_in_this_method": true, "net_moment_μB_per_formula_unit": 7.0, "magnetisation_T": 0.44, "site_moments_μB": {"Pa": 0.14, "Np": [3.05, 2.73], "N1": -0.07, "N2": -0.06}, "spin_polarisation_at_fermi_level_percent": 99, "whole_band_gap_of_the_insulating_spin_eV": 2.04, "with_spin_orbit": {"sizes_of_spin_moments_μB": {"Np": 2.7}, "net_spin_moment_μB_per_formula_unit": 6.71}, "without_it_on_the_same_k_points": {"sizes_of_spin_moments_μB": {"Np": 2.87}, "net_spin_moment_μB_per_formula_unit": 7.0}, "list_of_orders_from_another_structure_or_filling": [{"order": "parallel spins", "energy_meV_per_magnetic_atom": 0}, {"order": "spins opposed in none of the Np–Np pairs at 3.53 Å, all at 6.06 Å and all at 6.08 Å", "energy_meV_per_magnetic_atom": 7.1}, {"order": "spins opposed in 1/3 of the Np–Np pairs at 3.53 Å, none at 6.06 Å and 1/4 at 6.08 Å", "energy_meV_per_magnetic_atom": 9.1}, {"order": "spins opposed in 1/3 of the Np–Np pairs at 3.53 Å, all at 6.06 Å and all at 6.08 Å", "energy_meV_per_magnetic_atom": 21}, {"order": "spins opposed in all of the Np–Np pairs at 3.53 Å, all at 6.06 Å and none at 6.08 Å", "energy_meV_per_magnetic_atom": 87}]}, "structure": {"cell": {"a": 6.125, "b": 10.607, "c": 6.069, "beta": 109.66}, "sites": [["Ca", "2a", 0, 0, 0], ["Ca", "4g", 0, 0.3331, 0], ["Pa", "2d", 0, 0.5, 0.5], ["Np", "4h", 0, 0.1666, 0.5], ["N", "4i", 0.2496, 0, 0.7188], ["N", "8j", 0.2354, 0.3383, 0.7204]], "relaxed_in": "r²SCAN", "starting_structure": "a calculated one from the Alexandria database"}, "ground_state": {"method": "r²SCAN", "program": "dft", "energy_above_hull_meV_per_atom": 20}, "notes_on_the_results": {"notes": ["By their coarse meshes of k-points, the list's energies can be several meV off.", "The runs in the list of orders had another structure, spin state or filling of the orbitals than the ground state, so their energies don't measure the coupling of its spins.", "This is the lowest state found from 14 collinear starts. The list's distances and energies, per Np, are from rougher runs with fewer k-points, on the structure to which parallel spins first relaxed. With the two compared states relaxed and with the full k-points, the best other state of short period (spins opposed in 2/3 of the pairs at 3.53 Å, all at 6.06 Å and none at 6.08 Å) lies 43 meV per Np higher. An order that turns over less often, as with two layers up and two down, or unevenly, as with one spin in four, lies closer to parallel spins, at +24 meV per Np with the full k-points, but isn't counted as the best other state. The list leaves out further states, from +25 up.", "Parallel spins gain 47 meV per Np by a distortion that changes the crystal's symmetry, to which an opposed order led. Much of that gain may come from another filling of the f orbitals, and not from the atoms' moves.", "A distortion to a lower symmetry shifts atoms by up to 0.06 Å, which is averaged out in the structure that is given. Before that averaging, half of Np has 6 N (2 at 2.42, 2 at 2.45 and 2 at 2.48 Å) and half has 6 N at 2.37 to 2.43 Å.", "Another order, which lay 7.1 meV per Np above parallel spins in the rougher runs, has no final run on this state's structure. So their lead may be smaller.", "It is a half-metal, with its gap in the minority spin. DFT can miss strong correlation in the 5f bands of protactinium and neptunium, so the real states at the Fermi level may be quite different."]}}